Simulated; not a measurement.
{"material": "GaN with Y on 16.7% of the cation sites, as a (0001) film at +3% biaxial strain", "wanted": "its permittivity, stiffness and piezoelectric constants", "series": ["GaN with 8 X on cation sites, in a cell of 48 formula units, as a film at +3% strain: the element X changes", "Wurtzites with 8 Y on cation sites, in a cell of 48 formula units, as a film at +3% strain: the host changes", "GaN with n Y on cation sites, in a cell of 48 formula units, as a film at +3% strain: the number n changes", "GaN with 8 Y on cation sites, in a cell of 48 formula units, as a film: the strain changes"], "method": "Plane-wave PAW DFT in our DFT code, at 0 K, in a neutral periodic cell of 48 formula units, Ga40Y8N48, with a smooth cutoff centred at 570 eV (510 in HSE06). Structures were searched with the learned potential PET-MAD, and relaxed on the forces of r²SCAN+rVV10. The cations are in one fixed quasi-random arrangement. The film is a bulk cell with no surfaces, whose plane is held at this strain from the same composition's stress-free wurtzite phase (positive is tensile). Its height is free. Values in r²SCAN, PBEsol and LDA are each relaxed again in that functional, on its own lattice. Gaps are between the last filled and the first empty level on four k-points that include Γ, after a search for lower electronic states, and HSE06's are on the r²SCAN+rVV10 structures. Optical permittivities and Born charges are by perturbation theory, on k-points that our DFT code refines. The ions' harmonic response, the stiffness and the Berry phases are by finite differences on a shifted 2×2×2 k-mesh.", "definitions": "Permittivities are relative and at fixed strain, stiffnesses are at fixed field, and piezoelectric constants are the proper ones. All are those of one domain, with no part from moving walls, hopping defects or a change of phase. Axis 3 is c, from a cation to the anion that it bonds along c, and the tensors are averaged about it. d33f = e33/C33 and e31f = e31 − e33·C13/C33 are a clamped film's, kt² = e33²/(e33² + ε₀·ε33·C33), and the sound speed is the longitudinal one at open circuit. Stiffnesses are the slopes of the stress in the strained state, and C13 is that of σ3. The effective polar frequency is that at which one vibration with all the Born charges' strength would give the ions' part of the permittivity. The shifts are means along axis 3, for a field or a strain along it, and linearity is tested only there. Coordinations are Hoppe's effective ones.", "known_errors": ["Mean errors of r²SCAN+rVV10 against measurements at room temperature, with marks that were set beforehand: undoped wurtzites' stiffness, 5% on 15 values (mark 10%); undoped wurtzites' piezoelectric constants, 17% on 6 values (mark 20%); undoped wurtzites' static permittivity, 8% on 5 values (mark 15%); d33 in wurtzite alloys other than AlScN, 57% on 4 values (mark 30%), which misses; their gain in d33, 37% on 6 changes with doping (mark 50%); wurtzites' optical permittivity, 12% on 11 values (mark 10%) and 37% on 5 changes with doping (mark 50%), which misses.", "For GaN alone, the sizes were off by these amounts: static permittivity +0 to +1% (2 values); stiffness −2 to +5% (5 values); optical permittivity +1% (1 value).", "Most alloys' measured values are films' or resonators', and laboratories differ by up to about half, so that error may not all be the method's. Strained films, GaN's piezoelectric constants and hosts other than AlN, GaN and ZnO weren't checked against measurements.", "Against denser k-meshes, in three alloys, the semilocal permittivities, stiffnesses and e33 moved by 0.2% at most, and the shears' e by under 2%.", "In 8 polar cells VASP, along our DFT code's patterns of shifts, differed on average by 12.6% in the ions' part of ε33, 1.2% in e33 and 0.3% in C33.", "In 12 nitride alloys, the standard deviation between two or three quasi-random arrangements was 0 to 8% in e33, 1 to 12% in d33f and 0 to 5% in ε33."], "phases": {"wurtzite": {"static_permittivity_33": {"r²SCAN+rVV10": 13.66, "r²SCAN": 13.75, "PBEsol": 14.68, "LDA": 14.14}, "static_permittivity_11": {"r²SCAN+rVV10": 11.62, "r²SCAN": 11.75, "PBEsol": 12.24, "LDA": 11.78}, "optical_permittivity_33": {"r²SCAN+rVV10": 5.93, "r²SCAN": 5.91, "PBEsol": 6.54, "LDA": 6.32}, "optical_permittivity_11": {"r²SCAN+rVV10": 5.99, "r²SCAN": 5.98, "PBEsol": 6.53, "LDA": 6.36}, "e33_C_per_m2": {"r²SCAN+rVV10": 1.86, "r²SCAN": 1.8, "PBEsol": 1.91, "LDA": 1.98}, "e31_C_per_m2": {"r²SCAN+rVV10": -0.34, "r²SCAN": -0.3, "PBEsol": -0.34, "LDA": -0.39}, "e15_C_per_m2": {"r²SCAN+rVV10": -0.17, "r²SCAN": -0.14, "PBEsol": -0.16, "LDA": -0.19}, "d33f_pm_per_V": {"r²SCAN+rVV10": 7.49, "r²SCAN": 7.32, "PBEsol": 8.33, "LDA": 8.04}, "e31f_C_per_m2": {"r²SCAN+rVV10": -1.08, "r²SCAN": -1.0, "PBEsol": -1.12, "LDA": -1.2}, "thickness_coupling_kt2_percent": {"r²SCAN+rVV10": 10.3, "r²SCAN": 9.8, "PBEsol": 10.9, "LDA": 11.3}, "C33_GPa": {"r²SCAN+rVV10": 248, "r²SCAN": 245, "PBEsol": 230, "LDA": 246}, "C11_GPa": {"r²SCAN+rVV10": 253, "r²SCAN": 250, "PBEsol": 241, "LDA": 257}, "C12_GPa": {"r²SCAN+rVV10": 103, "r²SCAN": 98, "PBEsol": 97, "LDA": 106}, "C13_GPa": {"r²SCAN+rVV10": 98, "r²SCAN": 95, "PBEsol": 94, "LDA": 102}, "C44_GPa": {"r²SCAN+rVV10": 86, "r²SCAN": 86, "PBEsol": 81, "LDA": 85}, "sound_speed_along_c_km_per_s": {"r²SCAN+rVV10": 6.97, "r²SCAN": 6.94, "PBEsol": 6.74, "LDA": 6.9}, "gap_eV": {"r²SCAN+rVV10": 1.89, "r²SCAN": 1.89, "PBEsol": 1.47, "LDA": 1.66, "HSE06": 2.7}, "lattice_constants_A": {"r²SCAN+rVV10": [3.383, 5.122], "r²SCAN": [3.391, 5.137], "PBEsol": [3.386, 5.123], "LDA": [3.355, 5.076]}, "what_explains_them_in_r²SCAN+rVV10": {"c_over_a": 1.514, "mean_u": 0.3932, "least_and_most_buckling_of_a_column_A": [0.2, 0.63], "volume_per_cation_site_A3": 25.38, "density_g_per_cm3": 5.687, "by_element": {"Ga": {"coordination": 4.0, "bond_A": 1.984, "bader_charge_e": 1.63, "born_charge_11_33_e": [2.72, 2.78], "shift_against_N_pm_per_MV_per_cm": 0.3, "shift_against_N_pm_per_percent_of_strain": 1.05}, "Y": {"coordination": 4.1, "bond_A": 2.251, "bader_charge_e": 2.02, "born_charge_11_33_e": [3.14, 3.61], "shift_against_N_pm_per_MV_per_cm": 0.63, "shift_against_N_pm_per_percent_of_strain": 2.73}, "N": {"coordination": 3.7, "bond_A": 2.005, "bader_charge_e": -1.69, "born_charge_11_33_e": [-2.79, -2.92]}}, "mean_stress_in_the_plane_GPa": 9.1, "effective_polar_frequency_11_33_per_cm": [478, 427], "ions'_part_of_the_permittivity_33": {"linear": 7.74, "between fields of ±1 MV/cm": 7.74}, "with_the_ions_clamped": {"e33_C_per_m2": -0.71, "C33_GPa": 358}, "ions'_part_of_e33_C_per_m2": {"linear": 2.56, "between strains of ±0.5%": 2.56}}}}, "changes": {"from": "GaN with Y on 16.7% of the cation sites, as a (0001) film at 0% biaxial strain", "the wurtzite phase's static permittivity along c": {"r²SCAN+rVV10": 1.11, "r²SCAN": 1.1, "PBEsol": 1.4, "LDA": 1.33, "methods_agree_on_the_sign": "yes"}, "the wurtzite phase's e33, in C/m²": {"r²SCAN+rVV10": 0.5, "r²SCAN": 0.51, "PBEsol": 0.56, "LDA": 0.55, "methods_agree_on_the_sign": "yes"}, "the wurtzite phase's d33 with its plane clamped, in pm/V": {"r²SCAN+rVV10": 2.69, "r²SCAN": 2.72, "PBEsol": 3.28, "LDA": 3.01, "methods_agree_on_the_sign": "yes"}, "the wurtzite phase's thickness coupling kt², in %": {"r²SCAN+rVV10": 4.8, "r²SCAN": 4.8, "PBEsol": 5.4, "LDA": 5.4, "methods_agree_on_the_sign": "yes"}, "the wurtzite phase's C33, in GPa": {"r²SCAN+rVV10": -35, "r²SCAN": -36, "PBEsol": -37, "LDA": -38, "methods_agree_on_the_sign": "yes"}}, "r²SCAN+rVV10_structure_of_the_wurtzite_phase": {"cell_A": [[10.149, 0.0, 0.0], [0.0, 11.719, 0.0], [0.0, 0.0, 10.244]], "fractional_positions": {"Ga": "0.0029 0.0009 0.0012; 0.1629 0.2468 0.9992; 0.9977 0.1619 0.2515; 0.1599 0.4077 0.2490; 0.9923 0.0002 0.5024; 0.1559 0.2500 0.5024; 0.9973 0.1670 0.7507; 0.1626 0.4106 0.7531; 0.0104 0.5051 0.9987; 0.1568 0.7567 0.0015; 0.0042 0.6752 0.2534; 0.1536 0.9231 0.2500; 0.9931 0.4980 0.5068; 0.1537 0.7572 0.5036; 0.9958 0.6685 0.7499; 0.1583 0.9226 0.7537; 0.3271 0.9995 0.0064; 0.4991 0.2517 0.0053; 0.3289 0.1748 0.2478; 0.5065 0.4006 0.2560; 0.5061 0.2420 0.4983; 0.3296 0.1579 0.7539; 0.3308 0.4889 0.0138; 0.4954 0.7543 0.9991; 0.5079 0.9256 0.2537; 0.5117 0.7541 0.5075; 0.4964 0.9187 0.7495; 0.8342 0.2493 0.9977; 0.6706 0.1587 0.2547; 0.6756 0.9971 0.5068; 0.8337 0.2505 0.5052; 0.6692 0.1661 0.7471; 0.8408 0.4205 0.7579; 0.6608 0.4976 0.0002; 0.8473 0.7515 0.0008; 0.8390 0.9207 0.2545; 0.6794 0.5011 0.5097; 0.8345 0.7494 0.5052; 0.6779 0.6733 0.7567; 0.8436 0.9140 0.7494", "Y": "0.3310 0.0027 0.4825; 0.5054 0.4055 0.7393; 0.3254 0.6736 0.2324; 0.3266 0.4915 0.4756; 0.3275 0.6707 0.7449; 0.6684 0.0006 0.9837; 0.8422 0.4127 0.2382; 0.6695 0.6729 0.2392", "N": "0.9975 0.0048 0.1919; 0.1585 0.2464 0.1898; 0.9951 0.1633 0.4445; 0.1339 0.4044 0.4372; 0.9976 0.0054 0.6932; 0.1631 0.2452 0.6956; 0.9982 0.1654 0.9415; 0.1669 0.4119 0.9463; 0.0253 0.5169 0.1866; 0.1470 0.7692 0.1887; 0.9971 0.6636 0.4458; 0.1416 0.9131 0.4386; 0.0025 0.5006 0.6994; 0.1426 0.7643 0.6935; 0.0035 0.6656 0.9399; 0.1650 0.9204 0.9462; 0.3300 0.0057 0.2062; 0.5034 0.2398 0.1962; 0.3290 0.1926 0.4365; 0.5264 0.4054 0.4547; 0.3263 0.9957 0.7008; 0.4975 0.2197 0.6861; 0.3320 0.1657 0.9476; 0.4937 0.4156 0.9564; 0.3346 0.4748 0.2144; 0.4984 0.7755 0.1854; 0.3320 0.6868 0.4637; 0.5229 0.9122 0.4447; 0.3170 0.4883 0.6915; 0.5210 0.7589 0.6981; 0.3275 0.6606 0.9754; 0.4774 0.9110 0.9388; 0.6721 0.9994 0.2017; 0.8329 0.2287 0.1876; 0.6724 0.1612 0.4473; 0.8338 0.4153 0.4564; 0.6731 0.9986 0.7060; 0.8333 0.2532 0.6970; 0.6652 0.1887 0.9359; 0.8389 0.4194 0.9552; 0.6499 0.4894 0.1882; 0.8539 0.7629 0.1899; 0.6709 0.6641 0.4571; 0.8343 0.9143 0.4477; 0.6881 0.5118 0.7024; 0.8373 0.7524 0.6958; 0.6693 0.6695 0.9543; 0.8560 0.9079 0.9380"}}, "run_times": ["one phase's search with PET-MAD, and its r²SCAN+rVV10 relaxations in our DFT code (96 atoms): 162 s on 4 vCPUs (AMD EPYC).", "one phase's search with PET-MAD, and its r²SCAN+rVV10 relaxations in our DFT code (96 atoms): 152 s on 8 vCPUs (AMD EPYC).", "one phase's r²SCAN+rVV10 relaxations in our DFT code as a clamped film, with starts and steps from PET-MAD (96 atoms): 345 s on 8 vCPUs (Intel Xeon).", "r²SCAN+rVV10 relaxations and responses to fields and strains, for 1 phase, in our DFT code (96 atoms): 3,762 s on 16 vCPUs (AMD EPYC).", "the phases relaxed again in r²SCAN, in our DFT code, with steps from PET-MAD (96 atoms): 127 s on 8 vCPUs (AMD EPYC).", "r²SCAN relaxations and responses to fields and strains, for 1 phase, in our DFT code (96 atoms): 5,249 s on 16 vCPUs (AMD EPYC 9R45).", "the phases relaxed again in PBEsol, in our DFT code, with steps from PET-MAD (96 atoms): 332 s on 8 vCPUs (Intel Xeon).", "PBEsol relaxations and responses to fields and strains, for 1 phase, in our DFT code (96 atoms): 4,630 s on 16 vCPUs (AMD EPYC 9755).", "the phases relaxed again in LDA, in our DFT code, with steps from PET-MAD (96 atoms): 81 s on 8 vCPUs (Intel Xeon).", "LDA relaxations and responses to fields and strains, for 1 phase, in our DFT code (96 atoms): 5,724 s on 16 vCPUs (Intel Xeon).", "HSE06 single points in our DFT code, with a search for lower electronic states (96 atoms): 13 s on one H100."]}